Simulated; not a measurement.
{"formula": "Nb4GaGe", "space_group": "P4/mcc", "property": "relaxed structure and formation energy", "method": {"name": "r²SCAN", "program": "dft", "known_error": "On alloys and other crystals with few anions or none in our tests, it missed measured formation enthalpies by 0.05 eV per atom and volumes by 1.5% on average. Its competing phases and elements may have used any of our builds. Put on one zero, their energies agreed within 0.13 meV per atom in nine of ten, but about one magnetic run in fifty ended in another state."}, "notes": ["A learned potential took the relaxation's first steps, and DFT finished it. No distortion of lower symmetry was looked for, except any that an order of spins or orbitals brings, so the crystal may be unstable against one.", "The hull is built from a list of measured and predicted phases of these elements, in the same method. Most of those were relaxed by a learned potential and then loosely by DFT, which in a few left the potential's cell as it was.", "In our tests the cohesive energies of 22 transition metals missed by 0.4 eV per atom on average, and a compound carries its elements' errors in proportion.", "The states at the Fermi level are averaged over about 0.1 eV.", "The formation energy is relative to bcc Nb, α-Ga and diamond Ge.", "Our list of phases has no other structure of this formula, so none was compared."], "values": {"formation_energy_eV_per_atom": -0.387, "energy_above_hull_meV_per_atom": 59, "cohesive_energy_eV_per_atom": 5.79, "band_gap_eV": 0.0, "states_at_fermi_level_per_eV_per_atom": 0.62, "unenhanced_sommerfeld_coefficient_mJ_per_K2_per_mol_of_atoms": 1.47, "density_g_per_cm3": 8.35, "volume_Å3_per_atom": 17.03, "magnetic_order": "none", "dimensions_of_bonding": 3, "is_polar": false, "nearest_neighbours_Å": {"Ga–Ga": 2.62, "Ge–Ge": 2.62, "Nb–Ge": 2.69}, "neighbours": {"Nb": "2 Ge at 2.69 Å, 2 Ga at 2.70 Å and 11 Nb at 2.78 to 3.34 Å", "Ga": "2 Ga at 2.62 Å and 8 Nb at 2.70 Å", "Ge": "2 Ge at 2.62 Å and 8 Nb at 2.69 Å"}, "lowest_mixture_of_other_formulas": [{"formula": "Nb5Ga2Ge", "space_group": "I4/mcm", "share_of_atoms": 0.667, "formation_energy_eV_per_atom": -0.477, "structure_is_from": "Alexandria"}, {"formula": "Nb2Ge", "space_group": "Pnma", "share_of_atoms": 0.25, "formation_energy_eV_per_atom": -0.511, "structure_is_from": "Alexandria"}, {"formula": "Nb", "share_of_atoms": 0.083}], "energy_above_that_mixture_meV_per_atom": 59}, "structure": {"cell": {"a": 6.242, "c": 5.244}, "sites": [["Nb", "8m", 0.1585, 0.3437, 0], ["Ga", "2a", 0, 0, 0.25], ["Ge", "2c", 0.5, 0.5, 0.25]], "relaxed_in": "r²SCAN", "before_relaxation": {"source": "a calculated one from the Alexandria database", "space_group": "P4/mcc", "cell": {"a": 6.257, "c": 5.304}, "sites": [["Nb", "8m", 0.1579, 0.345, 0], ["Ga", "2a", 0, 0, 0.25], ["Ge", "2c", 0.5, 0.5, 0.25]]}}, "notes_on_the_results": {"notes": ["No lower state came from starting with parallel or opposed spins."]}, "run_times": {"relaxation_and_ground_state": ["The learned potential PET-MAD, first guess at the structure, which DFT may not use (12 atoms): 15 s on 4 vCPUs (AMD EPYC).", "r²SCAN single point, 10 runs (12 atoms): from 10 s to 32 s (both of those: 160 k-points, spin-polarised, light settings) on 4 vCPUs, summing to 2.8 min.", "r²SCAN single point, 2 runs (24 atoms, 80 k-points, spin-polarised, light settings): 7 to 9 s each on 16 vCPUs (AMD EPYC).", "r²SCAN relaxation (12 atoms, 180 k-points, 6 steps): 14 s on 16 vCPUs (AMD EPYC).", "r²SCAN single point with band energies (12 atoms, 250 k-points, bands at 126 k-points): 10 s on 16 vCPUs (AMD EPYC).", "Together these used 23 vCPU-minutes."]}}